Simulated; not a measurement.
{"formula": "CaRhZn", "space_group": "Pnma", "property": "relaxed structure and formation energy", "method": {"name": "r²SCAN", "program": "dft", "known_error": "On alloys and other crystals with few anions or none in our tests, it missed measured formation enthalpies by 0.05 eV per atom and volumes by 1.5% on average. Its competing phases and elements may have used any of our builds. Put on one zero, their energies agreed within 0.13 meV per atom in nine of ten, but about one magnetic run in fifty ended in another state."}, "notes": ["A learned potential took the relaxation's first steps, and DFT finished it. No distortion of lower symmetry was looked for, except any that an order of spins or orbitals brings, so the crystal may be unstable against one.", "The hull is built from a list of measured and predicted phases of these elements, in the same method. Most of those were relaxed by a learned potential and then loosely by DFT, which in a few left the potential's cell as it was.", "In our tests the cohesive energies of 22 transition metals missed by 0.4 eV per atom on average, and a compound carries its elements' errors in proportion.", "The states at the Fermi level are averaged over about 0.1 eV.", "The formation energy is relative to fcc Ca, fcc Rh and hcp Zn."], "structure": {"cell": {"a": 7.139, "b": 4.37, "c": 7.326}, "sites": [["Ca", "4c", 0.0079, 0.25, 0.1922], ["Rh", "4c", 0.3158, 0.25, 0.9114], ["Zn", "4c", 0.1784, 0.25, 0.5889]], "relaxed_in": "r²SCAN", "before_relaxation": {"source": "a calculated one from the Open Quantum Materials Database", "space_group": "Pnma", "cell": {"a": 7.111, "b": 4.377, "c": 7.517}, "sites": [["Ca", "4c", 0.0078, 0.25, 0.1913], ["Rh", "4c", 0.3036, 0.25, 0.903], ["Zn", "4c", 0.1726, 0.25, 0.5814]]}}, "values": {"formation_energy_eV_per_atom": -0.477, "energy_above_hull_meV_per_atom": 34, "cohesive_energy_eV_per_atom": 3.48, "band_gap_eV": 0.0, "states_at_fermi_level_per_eV_per_atom": 0.41, "unenhanced_sommerfeld_coefficient_mJ_per_K2_per_mol_of_atoms": 0.96, "density_g_per_cm3": 6.06, "volume_Å3_per_atom": 19.05, "magnetic_order": "none", "dimensions_of_bonding": 3, "is_polar": false, "nearest_neighbours_Å": {"Rh–Zn": 2.54, "Ca–Rh": 2.99}, "neighbours": {"Ca": "6 Rh at 2.99 to 3.27 Å, 6 Zn at 3.02 to 3.22 Å and 4 Ca (2 at 3.57 and 2 at 3.67 Å)", "Rh": "4 Zn (2 at 2.54, 1 at 2.56 and 1 at 2.59 Å) and 6 Ca at 2.99 to 3.27 Å", "Zn": "4 Rh (2 at 2.54, 1 at 2.56 and 1 at 2.59 Å) and 6 Ca at 3.02 to 3.22 Å"}, "shortest_distances_of_other_pairs_Å": {"Zn–Zn": 3.6, "Rh–Rh": 3.66}, "lowest_mixture_of_other_formulas": [{"formula": "Ca3Rh2Zn2", "space_group": "Pbcm", "share_of_atoms": 0.389, "formation_energy_eV_per_atom": -0.463, "structure_is_from": "Alexandria"}, {"formula": "CaRh2Zn3", "space_group": "P6/mmm", "share_of_atoms": 0.333, "formation_energy_eV_per_atom": -0.538, "structure_is_by_analogy": true}, {"formula": "Ca2Rh2Zn", "space_group": "Immm", "share_of_atoms": 0.278, "formation_energy_eV_per_atom": -0.49, "structure_is_from": "OQMD"}], "energy_above_that_mixture_meV_per_atom": 19}, "notes_on_the_results": {"notes": ["The crystal lies 34 meV per atom above another structure of this formula, one from Alexandria in space group Imma. That structure has a formation energy of −0.511 eV per atom and 17.9 Å³ per atom, and is listed with 6 atoms in its primitive cell. On its own mesh of k-points, that structure's gap is zero in r²SCAN.", "No lower state came from starting with parallel spins."]}, "run_times": {"relaxation_and_ground_state": ["The learned potential PET-MAD, first guess at the structure, which DFT may not use (12 atoms): 14 s on 4 vCPUs (AMD EPYC).", "r²SCAN single point, 4 runs (12 atoms): from 18 s (144 k-points, light settings) to 41 s (144 k-points, spin-polarised, light settings) on 4 vCPUs (Intel Xeon), summing to 2.0 min.", "r²SCAN single point (12 atoms, 400 k-points): 14 s on 16 vCPUs (Intel Xeon).", "r²SCAN relaxation (12 atoms, 168 k-points, 6 steps): 13 s on 16 vCPUs (Intel Xeon).", "r²SCAN single point with band energies (12 atoms, 192 k-points, bands at 198 k-points): 23 s on 16 vCPUs (Intel Xeon).", "Together these used 22 vCPU-minutes."]}}